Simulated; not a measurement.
{"material": "amorphous W₅₇Cu₄₃", "nominal_atomic_percent": {"Cu": 43.0, "W": 57.0}, "how_its_cells_were_made": "The learned potential PET-MAD-S 1.6 cooled 6 melts of about 100 atoms (starting temperature 2400 to 2600 K) at 19 to 58 K/ps, with its pressure corrected to DFT's, to 45% of their starting temperature, and then to 300 K in a few ps. VASP, in r²SCAN at one k-point, without spin, then relaxed each glass's atoms and volume at 0 K. So fast a quench leaves more disorder than a real glass has, and the composition may really crystallise or unmix.", "caution": "Some of these results are doubtful; see the notes after them.", "cell": "Number 1 of 6. One cell's values scatter about the glass's.", "atoms_in_the_cell": {"Cu": 42, "W": 56}, "structure": {"method": "A learned potential's quench, relaxed in r²SCAN by VASP.", "cubic_cell_side_angstrom": 11.218, "positions_angstrom": {"Cu": [[8.29, 1.85, 3.26], [6.49, 10.77, 5.81], [4.93, 8.87, 10.77], [8.97, 3.91, 5.18], [6.81, 4.12, 6.28], [5.14, 8.82, 6.36], [2.56, 6.02, 0.74], [2.82, 3.74, 1.49], [1.2, 0.69, 2.61], [6.92, 9.18, 2.35], [7.03, 7.27, 9.51], [0.6, 7.8, 8.02], [3.53, 7.01, 6.2], [4.96, 9.42, 3.78], [0.82, 10.1, 9.06], [5.72, 9.48, 8.71], [2.56, 8.41, 3.24], [6.94, 8.44, 4.82], [5.96, 6.39, 6.46], [0.68, 10.66, 0.55], [9.04, 5.21, 2.96], [4.74, 7.19, 8.41], [4.92, 7.0, 4.23], [9.77, 9.7, 8.31], [2.39, 6.11, 8.47], [10.41, 3.02, 3.29], [10.88, 7.11, 3.27], [6.28, 0.46, 3.52], [8.29, 5.85, 7.34], [8.88, 8.11, 3.6], [9.45, 7.35, 8.76], [8.48, 10.61, 3.46], [2.83, 9.64, 1.11], [10.09, 0.71, 2.0], [7.98, 6.14, 4.98], [3.18, 10.86, 3.07], [1.82, 0.76, 4.85], [5.81, 2.12, 5.32], [1.22, 7.49, 5.32], [4.3, 0.32, 5.04], [6.92, 6.65, 2.78], [6.92, 7.71, 0.58]], "W": [[2.34, 5.89, 3.38], [6.03, 2.33, 7.97], [9.36, 6.72, 0.95], [5.15, 10.81, 1.38], [8.96, 5.24, 10.06], [1.1, 1.27, 9.95], [5.65, 0.63, 10.26], [4.57, 0.08, 7.53], [6.54, 4.86, 8.89], [9.66, 0.48, 10.34], [3.26, 1.32, 0.72], [3.18, 10.72, 9.99], [2.25, 8.06, 10.3], [0.53, 2.44, 1.01], [4.5, 7.57, 1.72], [3.22, 2.52, 6.12], [7.93, 9.69, 10.3], [6.99, 5.05, 0.62], [10.83, 5.42, 7.33], [1.94, 0.58, 7.42], [0.43, 9.88, 6.31], [10.51, 0.98, 7.71], [0.92, 7.86, 1.3], [9.01, 3.26, 1.09], [0.21, 5.01, 1.51], [11.15, 5.15, 4.64], [4.47, 4.44, 4.95], [4.7, 5.05, 2.29], [4.22, 4.43, 7.86], [7.63, 2.57, 10.22], [0.39, 6.06, 10.17], [2.77, 9.58, 5.43], [0.12, 2.77, 5.89], [1.78, 3.34, 3.69], [9.59, 9.4, 1.44], [10.58, 3.25, 10.07], [9.9, 7.72, 6.08], [1.22, 3.47, 8.1], [2.05, 5.02, 6.04], [10.68, 8.59, 10.53], [4.13, 2.17, 3.23], [6.75, 3.94, 3.52], [6.12, 2.35, 1.53], [7.61, 8.51, 7.34], [7.73, 0.17, 8.26], [2.98, 9.06, 7.87], [8.99, 3.24, 7.89], [4.77, 6.17, 10.72], [10.43, 0.7, 4.65], [0.02, 9.67, 3.62], [7.68, 0.25, 0.96], [4.94, 3.48, 10.63], [3.5, 2.05, 9.0], [8.24, 1.57, 5.99], [8.95, 10.16, 5.9], [2.18, 4.01, 10.38]]}}, "density": {"method": "The volume that VASP's r²SCAN gave after the learned potential's quench.", "known_error": "Against 31 measured amorphous metals it was 3% high on average, and its root-mean-square error in a change was 9%.", "g_per_cm3": 15.2}, "resistivity": {"method": "Calculated by the Kubo–Greenwood formula, in r²SCAN without spin, by our plane-wave PAW DFT code, at 500 eV on a shifted 3×3×3 mesh. The formula's delta function is broadened to a half-width of 0.1 eV at 1/e of its height. The conductivity is averaged over the axes. The structure is VASP's relaxed one, with no thermal motion, so the temperature enters only by the Fermi function. Spin–orbit coupling, localisation beyond the cell, and a real sample's impurities, voids and surfaces are left out.", "known_error": "It narrowly missed our bar on 93 measured amorphous metals with under 40% of Mn, Fe and Co. It was about 10% low on average, and the root-mean-square error of the logarithm was 26% (32% among films), against 53% for one constant. By a split made afterwards, the 71 that are based on transition metals give 21% against 28%, with 83% of clearly different pairs in the right order, where our bar is 85%. All ten that measure over 300 µΩ cm came out at 0.4 to 0.7 of that. Only one of the 93 held nitrogen, and none was a boride or phosphide of an early transition metal.", "at_300_k_microohm_cm": 152.0, "at_other_broadenings_microohm_cm": {"0.05 eV": 165.0, "0.2 eV": 150.0, "0.4 eV": 146.0}, "notes_on_the_results": {"cautions": ["Among the checked alloys that were calculated at 100 to 200 µΩ cm, one constant did as well as this method (22%), so a small difference from another such alloy may not be real."]}}, "density_of_states": {"method": "Our sums over the same levels, in r²SCAN without spin, by our plane-wave PAW DFT code, each broadened by exp(−x²/s²) with s = 0.15 eV, and counting both spins.", "known_error": "It wasn't checked against measurements. A measured Sommerfeld coefficient is larger than the bare one, by the electrons' coupling to vibrations and spins.", "at_the_fermi_level_per_ev_and_atom": 0.59}, "notes_on_the_results": {"caution": ["Some or all of this alloy's cells have partly unmixed, into domains about as wide as a cell. So the values can depend on the cell's size, and needn't be a uniform glass's."]}, "run_times": ["r²SCAN ground state and Kubo–Greenwood sums in our DFT code (98 atoms): 290 s on 16 vCPUs (AMD EPYC)."]}